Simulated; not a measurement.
{"formula": "Sr2RhAg", "space_group": "P4/mmm", "property": "relaxed structure and formation energy", "method": {"name": "r²SCAN", "program": "dft", "known_error": "On alloys and other crystals with few anions or none in our tests, it missed measured formation enthalpies by 0.05 eV per atom and volumes by 1.5% on average. Its competing phases and elements may have used any of our builds. Put on one zero, their energies agreed within 0.13 meV per atom in nine of ten, but about one magnetic run in fifty ended in another state."}, "notes": ["A learned potential took the relaxation's first steps, and DFT finished it. No distortion of lower symmetry was looked for, except any that an order of spins or orbitals brings, so the crystal may be unstable against one.", "The hull is built from a list of measured and predicted phases of these elements, in the same method. Most of those were relaxed by a learned potential and then loosely by DFT, which in a few left the potential's cell as it was.", "In our tests the cohesive energies of 22 transition metals missed by 0.4 eV per atom on average, and a compound carries its elements' errors in proportion.", "The states at the Fermi level are averaged over about 0.1 eV.", "The formation energy is relative to fcc Sr (ferromagnetic in r²SCAN, unlike the real metal; the moments lower that metal by about 8 meV per Sr atom), fcc Rh and fcc Ag."], "structure": {"cell": {"a": 3.654, "c": 7.85}, "sites": [["Sr", "2g", 0, 0, 0.2243], ["Rh", "1c", 0.5, 0.5, 0], ["Ag", "1d", 0.5, 0.5, 0.5]], "relaxed_in": "r²SCAN", "before_relaxation": {"source": "a calculated one from the Alexandria database", "space_group": "P4/mmm", "cell": {"a": 3.683, "c": 7.922}, "sites": [["Sr", "2g", 0, 0, 0.2245], ["Rh", "1c", 0.5, 0.5, 0], ["Ag", "1d", 0.5, 0.5, 0.5]]}}, "values": {"formation_energy_eV_per_atom": -0.184, "energy_above_hull_meV_per_atom": 83, "cohesive_energy_eV_per_atom": 3.16, "band_gap_eV": 0.0, "states_at_fermi_level_per_eV_per_atom": 0.29, "unenhanced_sommerfeld_coefficient_mJ_per_K2_per_mol_of_atoms": 0.68, "density_g_per_cm3": 6.12, "volume_Å3_per_atom": 26.21, "magnetic_order": "none", "dimensions_of_bonding": 3, "is_polar": false, "nearest_neighbours_Å": {"Sr–Rh": 3.13, "Sr–Ag": 3.37}, "neighbours": {"Sr": "4 Rh at 3.13 Å, 4 Ag at 3.37 Å and 5 Sr (1 at 3.52 and 4 at 3.65 Å)", "Rh": "8 Sr at 3.13 Å and 4 Rh at 3.65 Å", "Ag": "8 Sr at 3.37 Å and 4 Ag at 3.65 Å"}, "shortest_distances_of_other_pairs_Å": {"Rh–Ag": 3.92}, "lowest_mixture_of_other_formulas": [{"formula": "SrAg", "space_group": "Pnma", "share_of_atoms": 0.417, "formation_energy_eV_per_atom": -0.289, "structure_is_from": "the Materials Project"}, {"formula": "Sr5Rh2Ag", "space_group": "I4/mcm", "share_of_atoms": 0.333, "formation_energy_eV_per_atom": -0.232, "structure_is_by_analogy": true}, {"formula": "SrRh2", "space_group": "Fd-3m", "share_of_atoms": 0.25, "formation_energy_eV_per_atom": -0.278, "structure_is_from": "the Materials Project"}], "energy_above_that_mixture_meV_per_atom": 83}, "notes_on_the_results": {"notes": ["Another structure of this formula, one built by analogy with a form of Mg₂RhAg, in space group Fm-3m, lies 24 meV per atom above the crystal.", "No lower state came from starting with parallel or opposed spins.", "Its electrons could fill whole bands, but these overlap the next by at least 1.56 eV."]}, "run_times": {"relaxation_and_ground_state": ["The learned potential PET-MAD, first guess at the structure, which DFT may not use (4 atoms): 12 s on 4 vCPUs (Intel Xeon).", "r²SCAN single point, 12 runs: from 4 s (4 atoms, 392 k-points, light settings) to 25 s (8 atoms, 192 k-points, spin-polarised, light settings) on 4 vCPUs (Intel Xeon), summing to 2.2 min.", "r²SCAN relaxation (4 atoms, 384 k-points, 4 steps): 15 s on 4 vCPUs (Intel Xeon).", "r²SCAN relaxation (4 atoms, 1,944 k-points, 5 steps): 10 s on 16 vCPUs (Intel Xeon).", "r²SCAN single point with band energies (4 atoms, 432 k-points, bands at 205 k-points): 21 s on 4 vCPUs (Intel Xeon).", "Together these used 15 vCPU-minutes."]}}